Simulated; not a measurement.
{"formula": "BeCdSi2As4", "space_group": "I-4", "property": "surface energy and band edges", "of": {"face": "(1 0 1)", "terminations": ["As, with Si at 0.61 Å beneath it as cut", "Cd, with As at 0.69 Å beneath it as cut"]}, "method": {"name": "r²SCAN on a slab", "program": "dft"}, "notes": ["The cut breaks 5.8 Cd–As (2.58 Å), 2.9 Be–As (2.31 Å) and 2.9 Si–As (2.39 Å) bonds per nm², for the two new faces together.", "The slab's two sides differ, so its energy and stress are their means, and any pair of numbers is in the order of the terminations.", "The slab is bare and stoichiometric. A learned potential (PET-OMat) chose its cut.", "The remaining notes are on the crystal's structure and ground state.", "The gap in r²SCAN is typically 20 to 30% too narrow, by our tests."], "caution": "Some of these results are doubtful; see the notes after them.", "values": {"mean_surface_energy_J_per_m2": null, "ionisation_energy_eV": null, "electron_affinity_eV": null}, "structure": {"cell": {"a": 5.594, "c": 10.926}, "sites": [["Be", "2a", 0, 0, 0], ["Cd", "2c", 0, 0.5, 0.25], ["Si", "2b", 0, 0, 0.5], ["Si", "2d", 0, 0.5, 0.75], ["As", "8g", 0.2263, 0.262, 0.8851]], "relaxed_in": "r²SCAN", "starting_structure": "a calculated one from the Open Quantum Materials Database", "slab": {"atoms": 40, "thickness_A": 24.9, "surface_cell": {"a": 5.59, "b": 6.74, "gamma": 114.5}}}, "ground_state": {"method": "r²SCAN", "program": "dft", "energy_above_hull_meV_per_atom": 44, "magnetic_order": "none"}, "notes_on_the_results": {"notes": ["As cut, the slab has an electric field inside, from a polar cut or from charge that passes between its sides, and it wasn't relaxed. Another termination of this face needn't have one. Such a field tilts a slab's levels, and makes its energy depend on its thickness. So its figures are unreliable, and none is given as a value."], "on_the_method": {"known_error": "None applies, since it gives no value."}}, "run_times": {"this_property": ["The learned potential PET-OMat, first guess at the structure, which DFT may not use (8 atoms): 10 s on 4 vCPUs (Intel Xeon).", "The learned potential PET-OMat, screening and relaxations of candidate slabs, 3 runs (at most 128 atoms): from 58 s (1 face) to 3.8 min (14 faces) on 16 vCPUs, summing to 5.8 min.", "r²SCAN relaxation in a fixed cell (32 atoms, 6 k-points, cell with vacuum, 5 steps): 99 s on 4 vCPUs (Intel Xeon Platinum 8259CL).", "r²SCAN relaxation in a fixed cell, 6 runs (cell with vacuum): from 20 s (24 atoms, 9 k-points, 5 steps) to 2.4 min (40 atoms, 42 k-points, 7 steps) on 16 vCPUs (AMD EPYC), summing to 5.5 min.", "r²SCAN single point, 7 runs: from 9 s (8 atoms, 72 k-points) to 57 s (32 atoms, 8 k-points, cell with vacuum) on 4 vCPUs, summing to 3.0 min.", "r²SCAN single point, 14 runs: from 11 s (24 atoms, 12 k-points, cell with vacuum) to 3.3 min (40 atoms, 81 k-points, cell with vacuum) on 16 vCPUs, summing to 14 min.", "r²SCAN single point with band energies, 2 runs (cell with vacuum): 66 s (48 atoms, 8 k-points, bands at 18 k-points) and 78 s (40 atoms, 25 k-points, bands at 20 k-points) on 16 vCPUs (AMD EPYC).", "r²SCAN single point with band energies, 2 runs (8 atoms, bands at 1 k-point): 7 s (4×4×4 k-mesh) and 9 s (5×5×5 k-mesh) on 4 vCPUs (AMD EPYC).", "HSE06 single point with band energies (8 atoms, 5×5×5 k-mesh, bands at 3 k-points): 26 s on 16 vCPUs (AMD EPYC).", "HSE06 single point, 3 runs (cell with vacuum): from 49 s (24 atoms, 9 k-points) to 99 s (32 atoms, 6 k-points) on 16 vCPUs (AMD EPYC), summing to 3.8 min.", "Together these used 8.7 vCPU-hours.", "These runs were for 4 cuts of its faces together."]}}